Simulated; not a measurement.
{"formula": "TaNb2WTe8", "space_group": "Imm2", "property": "electric field gradients and quadrupole couplings", "method": {"name": "r²SCAN+rVV10", "program": "dft", "known_error": "In our tests on 74 crystals, none a known magnet or with a U, 83 quadrupole couplings lay typically 10% from the measured ones, but small ones can be far off, and in four salts with nearly degenerate d orbitals Fe's Mössbauer splittings were mostly 1.6 to 3 times too large."}, "notes": ["The gradients are for atoms at rest. Vzz is the tensor's principal value of largest size. A coupling is the size of eQVzz/h, for the isotope's tabulated quadrupole moment Q (Stone, IAEA, INDC(NDS)-0833, 2021). A site's number counts its element's sites in the structure's order.", "Spin–orbit coupling is left out, which can move the gradients at and beside Ta, W and Te. In our tests it moved some heavy elements' by next to nothing, and Bi's in Bi₂Se₃ by over half.", "We haven't compared a gradient at W with measurement, so the known error doesn't cover it.", "The remaining notes are on the crystal's structure and ground state.", "r²SCAN+rVV10 can give a metal moments that are too large, or that the real one lacks, and can choose the wrong order."], "caution": "Some of these results are doubtful; see the notes after them.", "structure": {"cell": {"a": 3.661, "b": 27.987, "c": 6.331}, "sites": [["Ta", "2a", 0, 0, 0], ["Nb", "4d", 0, 0.2499, 0.0169], ["W", "2b", 0, 0.5, 0.0318], ["Te", "4d", 0, 0.0616, 0.3521], ["Te", "4d", 0, 0.1845, 0.6831], ["Te", "4d", 0, 0.3157, 0.6841], ["Te", "4d", 0, 0.4338, 0.3474]], "relaxed_in": "r²SCAN+rVV10", "starting_structure": "a calculated one, made by putting other elements into a structure from the Materials Project or the Crystallography Open Database and relaxing it with the learned potential PET-OMat"}, "values": {"sites": {"Ta": {"Vzz_1e21_V_per_m2": -20.4, "asymmetry": 0.24, "isotope": "181Ta", "quadrupole_coupling_size_MHz": 1562, "highest_NQR_line_MHz": 333}, "Nb": {"Vzz_1e21_V_per_m2": -7.73, "asymmetry": 0.15, "Vzz_axis": "along b", "isotope": "93Nb", "quadrupole_coupling_size_MHz": 59.8, "highest_NQR_line_MHz": 9.95}, "W": {"Vzz_1e21_V_per_m2": -19.5, "asymmetry": 0.17}, "Te1": {"Vzz_1e21_V_per_m2": -18.9, "asymmetry": 0.37}, "Te2": {"Vzz_1e21_V_per_m2": -11.7, "asymmetry": 0.04}, "Te3": {"Vzz_1e21_V_per_m2": -12.2, "asymmetry": 0.01}, "Te4": {"Vzz_1e21_V_per_m2": 10.1, "asymmetry": 0.91}}}, "ground_state": {"method": "r²SCAN+rVV10", "program": "dft", "energy_above_hull_meV_per_atom": 30, "magnetic_order": "antiferromagnetic"}, "notes_on_the_results": {"notes": ["By Löwdin's projections, Nb's d orbitals hold 4.31 electrons, and dxy + dx²−y² − (dxz + dyz)/2 − dz² is −0.11, with z along the axis of Vzz. These counts move charge from anions to cations, so they compare only between sites with like neighbours, and to about 0.03 electron. A positive imbalance makes Vzz more positive, but uneven p orbitals, which aren't counted, often outweigh it.", "At Ta, W, Te1, Te2, Te3 and Te4, a coarser mesh of k-points may change the gradient by up to a quarter, or by 0.04 × 10²¹ V/m² where it is small.", "The gradients are those of the magnetic state, whose order, uneven filling of the orbitals or slight distortion can give a site a gradient or an asymmetry that the structure's symmetry forbids. Where it makes a site's atoms differ, the largest is given. Vzz runs from −11.7 to −10.9 at Te2 and from −12.2 to −11.5 at Te3. An NQR line leaves out the hyperfine field of that order, which would split it.", "Where the asymmetry is near 1, Vzz's sign and axis say little."]}, "run_times": {"this_property": ["r²SCAN+rVV10 single point with electric field gradients (24 atoms, 320 k-points, spin-polarised): 59 min on 32 vCPUs (Intel Xeon).", "r²SCAN+rVV10 single point with electric field gradients (24 atoms, 180 k-points, spin-polarised): 10 min on 16 vCPUs (AMD EPYC).", "r²SCAN+rVV10 single point (24 atoms, 196 k-points, spin-polarised): 11 min on 16 vCPUs (AMD EPYC).", "Together these used 37 vCPU-hours."]}}